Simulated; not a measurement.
{"formula": "Sm2Be2GeO7", "space_group": "P-42_1m", "property": "Raman spectrum", "method": {"name": "harmonic modes at Γ, from force constants, Born charges and Raman tensors by perturbation theory in r²SCAN, with Placzek's formula for a powder's areas at 532 nm and 300 K, off resonance", "program": "Our DFT code, with our own scripts for the modes, their symmetries and their areas", "known_error": "In our tests on 40 insulators, half of 110 measured Raman lines were met within 1.4%, and nine in ten within 7%; the line of largest area was the one that is measured strongest in 8 of 10 crystals (whose spectra we took from memory), and no efficiency was set against a measured one."}, "notes": ["Strongest means of largest area. Widths aren't calculated, and a narrow line may stand taller.", "Only a few kinds of bond are examined in naming a mode's motion, so it may also stretch others.", "Our tests of these vibrations against measurement had no crystal with a partly filled 4f shell in the core.", "Stability away from Γ wasn't calculated.", "The remaining notes are on the crystal's structure and ground state.", "Sm is calculated as trivalent, with its 4f electrons held in the core, so their moment and levels are left out. Its PAW file is pslibrary's, regenerated with an added f projector that was set by agreement with VASP.", "Sm's empty 4f level may really lie below the conduction band, and narrow the gap.", "The gap in r²SCAN is usually too narrow, unless a real 4f level lies inside it."], "values": {"lines_allowed_by_symmetry": 45, "strongest_line_cm-1": 835, "strongest_line_percent_of_area": 32, "strongest_line_efficiency_1e-9_per_cm_per_sr": 61, "total_efficiency_1e-9_per_cm_per_sr": 190, "lines": [{"frequency_cm-1": 95, "symmetry": "E", "area_percent_of_strongest": "<1", "kinetic_energy_and_motion": "Sm 84%"}, {"frequency_cm-1": 98, "symmetry": "B1", "area_percent_of_strongest": 2, "kinetic_energy_and_motion": "Sm 93%"}, {"frequency_cm-1": 114, "symmetry": "A1", "area_percent_of_strongest": "<1", "kinetic_energy_and_motion": "Sm 99%"}, {"frequency_cm-1": 136, "symmetry": "E", "area_percent_of_strongest": "<1", "kinetic_energy_and_motion": "Sm 73%, Ge 17%"}, {"frequency_cm-1": 156, "symmetry": "A1", "area_percent_of_strongest": "<1", "kinetic_energy_and_motion": "Sm 88%"}, {"frequency_cm-1": 175, "symmetry": "E", "area_percent_of_strongest": 2, "kinetic_energy_and_motion": "Sm 42%, Ge 30%, O 24%"}, {"frequency_cm-1": 182, "symmetry": "B1", "area_percent_of_strongest": 2, "kinetic_energy_and_motion": "Ge 67%, O 26%"}, {"frequency_cm-1": 194, "symmetry": "B2", "area_percent_of_strongest": "<1", "kinetic_energy_and_motion": "Sm 58%, Ge 21%, O 20%"}, {"frequency_cm-1": 202, "symmetry": "E", "area_percent_of_strongest": "<1", "kinetic_energy_and_motion": "Ge 43%, O 29%, Sm 26%"}, {"frequency_cm-1": 217, "symmetry": "B2", "area_percent_of_strongest": 3, "kinetic_energy_and_motion": "Sm 67%, Ge 21%"}, {"frequency_cm-1": 256, "symmetry": "E", "area_percent_of_strongest": "<1", "kinetic_energy_and_motion": "O 79%"}, {"frequency_cm-1": 261, "symmetry": "B1", "area_percent_of_strongest": 21, "kinetic_energy_and_motion": "O 93%"}, {"frequency_cm-1": 280, "symmetry": "E", "area_percent_of_strongest": 23, "kinetic_energy_and_motion": "O 96%"}, {"frequency_cm-1": 288, "symmetry": "A1", "area_percent_of_strongest": 2, "kinetic_energy_and_motion": "O 84%"}, {"frequency_cm-1": 295, "symmetry": "E", "area_percent_of_strongest": "<1", "kinetic_energy_and_motion": "O 82%"}, {"frequency_cm-1": 308, "symmetry": "B2", "area_percent_of_strongest": "<1", "kinetic_energy_and_motion": "O 57%, Ge 23%"}, {"frequency_cm-1": 315, "symmetry": "A1", "area_percent_of_strongest": 6, "kinetic_energy_and_motion": "O 89%"}, {"frequency_cm-1": 321, "symmetry": "E", "area_percent_of_strongest": "<1", "kinetic_energy_and_motion": "O 74%, Ge 23%"}, {"frequency_cm-1": 341, "symmetry": "A1", "area_percent_of_strongest": 7, "kinetic_energy_and_motion": "O 95%"}, {"frequency_cm-1": 350, "symmetry": "B1", "area_percent_of_strongest": 26, "kinetic_energy_and_motion": "O 93%"}, {"frequency_cm-1": 353, "symmetry": "E", "area_percent_of_strongest": 3, "kinetic_energy_and_motion": "O 84%"}, {"frequency_cm-1": 385, "symmetry": "B2", "area_percent_of_strongest": 11, "kinetic_energy_and_motion": "O 94%"}, {"frequency_cm-1": 391, "symmetry": "E", "area_percent_of_strongest": 20, "kinetic_energy_and_motion": "O 88%"}, {"frequency_cm-1": 439, "symmetry": "B2", "area_percent_of_strongest": 5, "kinetic_energy_and_motion": "O 87%"}, {"frequency_cm-1": 461, "symmetry": "B1", "area_percent_of_strongest": 4, "kinetic_energy_and_motion": "O 92%"}, {"frequency_cm-1": 463, "symmetry": "E", "area_percent_of_strongest": 7, "kinetic_energy_and_motion": "O 82%"}, {"frequency_cm-1": 471, "symmetry": "A1", "area_percent_of_strongest": 14, "kinetic_energy_and_motion": "O 99%"}, {"frequency_cm-1": 487, "symmetry": "B2", "area_percent_of_strongest": 1, "kinetic_energy_and_motion": "O 92%"}, {"frequency_cm-1": 507, "symmetry": "E", "area_percent_of_strongest": 7, "kinetic_energy_and_motion": "O 75%, Be 20%"}, {"frequency_cm-1": 560, "symmetry": "E", "area_percent_of_strongest": "<1", "kinetic_energy_and_motion": "O 53%, Be 46%"}, {"frequency_cm-1": 579, "symmetry": "B1", "area_percent_of_strongest": "<1", "kinetic_energy_and_motion": "Be 89%; stretches Be–O"}, {"frequency_cm-1": 620, "symmetry": "B2", "area_percent_of_strongest": "<1", "kinetic_energy_and_motion": "O 96%"}, {"frequency_cm-1": 623, "symmetry": "A1", "area_percent_of_strongest": 4, "kinetic_energy_and_motion": "O 93%"}, {"frequency_cm-1": 642, "symmetry": "E", "area_percent_of_strongest": "<1", "kinetic_energy_and_motion": "Be 60%, O 38%"}, {"frequency_cm-1": 736, "symmetry": "A1", "area_percent_of_strongest": 6, "kinetic_energy_and_motion": "Be 74%, O 26%; stretches Be–O"}, {"frequency_cm-1": 754, "symmetry": "E", "area_percent_of_strongest": 3, "kinetic_energy_and_motion": "O 64%, Be 29%; stretches Be–O"}, {"frequency_cm-1": 757, "symmetry": "B1", "area_percent_of_strongest": "<1", "kinetic_energy_and_motion": "O 85%"}, {"frequency_cm-1": 759, "symmetry": "E", "area_percent_of_strongest": 15, "kinetic_energy_and_motion": "O 78%"}, {"frequency_cm-1": 766, "symmetry": "B2", "area_percent_of_strongest": 3, "kinetic_energy_and_motion": "Be 80%, O 19%; stretches Be–O"}, {"frequency_cm-1": 804, "symmetry": "B2", "area_percent_of_strongest": 1, "kinetic_energy_and_motion": "O 85%"}, {"frequency_cm-1": 825, "symmetry": "E", "area_percent_of_strongest": "<1", "kinetic_energy_and_motion": "O 61%, Be 31%"}, {"frequency_cm-1": 835, "symmetry": "A1", "area_percent_of_strongest": 100, "kinetic_energy_and_motion": "O 85%, Be 15%"}, {"frequency_cm-1": 896, "symmetry": "A1", "area_percent_of_strongest": 10, "kinetic_energy_and_motion": "Be 82%, O 18%; stretches Be–O"}, {"frequency_cm-1": 906, "symmetry": "B2", "area_percent_of_strongest": 1, "kinetic_energy_and_motion": "Be 84%; stretches Be–O"}, {"frequency_cm-1": 967, "symmetry": "E", "area_percent_of_strongest": 1, "kinetic_energy_and_motion": "O 50%, Be 49%; stretches Be–O"}], "optical_modes_by_where_symmetry_allows_them": {"Raman": "10A1 + 7B1", "Raman and infrared": "10B2 + 18E", "neither Raman nor infrared": "6A2"}, "mean_electronic_permittivity": 3.6}, "structure": {"cell": {"a": 7.504, "c": 4.849}, "sites": [["Sm", "4e", 0.1589, 0.6589, 0.4955], ["Be", "4e", 0.3659, 0.8659, 0.0434], ["Ge", "2a", 0, 0, 0], ["O", "2c", 0, 0.5, 0.8239], ["O", "4e", 0.358, 0.858, 0.7183], ["O", "8f", 0.0789, 0.1724, 0.7911]], "relaxed_in": "r²SCAN", "starting_structure": "a measured one from the Crystallography Open Database"}, "ground_state": {"method": "r²SCAN", "program": "our DFT code", "energy_above_hull_meV_per_atom": 0, "magnetic_order_without_4f_moments": "none"}, "notes_on_the_results": {"notes": ["In the vibration at 835 cm⁻¹, with the largest move of an atom taken as 0.1 Å, the first-order changes of length include −0.10 to +0.12 Å for Be–O (1.56 to 1.71 Å long, and changing most at 1.58), +0.10 Å for Ge–O (1.75 Å long) and −0.06 to 0.00 Å for Sm–O (2.32 to 2.62 Å long, and changing most at 2.41).", "For the three strongest lines, the sites with at least 15% of the kinetic energy are: O3 (78%) and Be (15%) in the A1 line at 835 cm⁻¹; O3 (79%) in the B1 line at 350 cm⁻¹; O3 (63%) and O2 (32%) in the E line at 280 cm⁻¹. An element's sites are numbered in the structure's order.", "Polar modes are given at their transverse frequencies, with only the Raman area that is scattered within about 15 cm⁻¹ of those. Their longitudinal and oblique waves scatter at other frequencies, up to 1014 cm⁻¹, and are left out of the lines, the total and the shares."]}, "run_times": {"this_property": ["Our DFT code, r²SCAN DFPT Γ-point phonons, permittivity and Born charges with their ground state (24 atoms, 45 k-points, 96-point k-mesh for the field's response in a reduced basis): 6.8 min on 16 vCPUs (AMD EPYC).", "Our DFT code, r²SCAN DFPT Raman tensors and χ⁽²⁾ with their ground state (24 atoms, 16 k-points, 96-point k-mesh for the field's response in a reduced basis): 14 min on 16 vCPUs (AMD EPYC).", "Together these used 5.6 vCPU-hours."]}}